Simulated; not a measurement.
{"what": "The passage of one Zn atom through monolayer h-BN with a four-atom hole (one B and its three neighbours).", "series": ["Metals through monolayer h-BN with a four-atom hole (one B and its three neighbours) (the metal changes)", "Zn through openings in monolayer h-BN (the opening changes)"], "method": "Plane-wave PAW DFT in our DFT code, with a smooth cutoff about 510 eV, Gaussian smearing of 0.01 eV, a dipole correction and a search for lower electronic states at each minimum and top. Structures, and every value that names no other method, are from r²SCAN+rVV10 on Γ alone, at its own lattice constant. The values of HSE06+rVV10, rev-vdW-DF2, RPBE are single points at those structures, and not their own minima or saddles. HSE06's rVV10 has our DFT code's own fitted damping. RPBE has no dispersion. The periodic cell is neutral, with one guest, and the sheet free-standing, with no substrate, metal film or field. Energies are static, with no zero-point or thermal terms, and with collinear spin and no spin–orbit coupling.", "search": "The learned potential PET-MAD-S 1.6 proposed the structures: it dropped the atom on up to ten spots of each face (or of one, where they're alike) and put it at 16 random places in the sheet, all within 3.1 Å of the defect's middle. The minima and tops given here were then relaxed in r²SCAN+rVV10, with every atom free and the cell fixed, the tops by a climbing elastic band. The atom was also dropped into the widest channel in r²SCAN+rVV10 itself. The path is the lowest over all those hops, which may be joined through copies by symmetry. Hops that looked far lower than the highest weren't climbed. No path was tried on which the atom stays behind in place of one of the sheet's, so a lower route may exist.", "lab_check": "The barriers are unchecked, as we found no measured one for a metal's passage through a known opening. Against related measurements, mostly on supported sheets or bulk crystals, r²SCAN+rVV10 missed two of our marks. Taking a top under the free atom's energy plus 0.3 eV as passable, it gave 4 of 5 reported outcomes (3 of them inferred with DFT's help), but not the only one that was blocked, Au at bilayer silica. For K on graphene it gave a binding 46% (0.46 eV) stronger, and a height just over 7% lower, than those on graphite, against marks of 25% and 7%. It met our marks on 6 bond lengths in graphene's holes (1.2% off on average; 4 are EXAFS fits of N-doped carbon powders) and on adatoms' sites and magnetism (5 of 6 right, but not Co's site).", "known_errors": "The search can miss a lower path or minimum. A second one, with other random starts and twice the effort, moved 5 of 58 random cases' barriers by over 0.1 eV: one down by 0.4 eV (53%), and four up by 8 to 14%. Another learned potential led DFT to a barrier over 0.1 eV lower in 2 of 27 (by 4 to 5%), and to such a deeper minimum in 1 of 28 (by 7% of its binding). Cells about twice as large moved 10 barriers by 0.05 eV on average (1.5% of their mean, but 45% of the smallest), and their binding energies by up to 7%, though the cases that depend most on the k-mesh weren't among them. In 4 cases VASP, on the same structures, differed by up to 0.02 eV in the barrier (at most 8%) and up to 0.13 eV in the binding energy (29% of that one).", "definitions": "A minimum counts if the guest has pulled none of the sheet's atoms from its place and lies within 3.9 Å of the defect's axis, or else only where no other was found. A landing is the lowest such one that an atom dropped from that side relaxed into, which can lie within the sheet, or at which the proposed paths stopped at over 0.5 Å from the middle on that side, if the way from there has the same top. A barrier is the path's top over that landing, so it leaves out the energy to get away again afterwards. The binding energy is the free atom's and the empty sheet's, less that of the deepest minimum that counts, which needn't lie on the path. A height is over the sheet's middle plane, as that lies about the atom. The solid metal is hcp Zn.", "empty_sheet": {"cell": "B35N33", "unstrained_lattice_constant_A": 2.499, "faces_are_alike": true, "widest_straight_channel_radius_to_the_nuclei_A": 2.35, "buckling_A": 0.0, "cell_moment_muB": {"r²SCAN+rVV10": 0.0, "HSE06+rVV10": 0.0, "rev-vdW-DF2": 0.0, "RPBE": 0.0}, "highest_filled_and_lowest_empty_level_from_the_upper_vacuum_eV": {"r²SCAN+rVV10": [-6.24, -2.05], "HSE06+rVV10": [-6.78, -1.82]}, "about": "This is the lowest form that was found from starts near the plain cut. One whose atoms have hopped to other sites could be lower.", "largest_move_as_the_opening_relaxed_A": 0.27}, "free_atom_moment_muB": {"r²SCAN+rVV10": 0.0, "HSE06+rVV10": 0.0, "rev-vdW-DF2": 0.0, "RPBE": 0.0}, "energies": {"barrier_from_above_eV": {"r²SCAN+rVV10": 1.85, "HSE06+rVV10": 2.06, "rev-vdW-DF2": 2.29, "RPBE": 2.49}, "binding_energy_eV": {"r²SCAN+rVV10": 0.21, "HSE06+rVV10": 0.19, "rev-vdW-DF2": 0.12, "RPBE": -0.16}, "top_over_the_free_atom_eV": {"r²SCAN+rVV10": 1.63, "HSE06+rVV10": 1.87, "rev-vdW-DF2": 2.17, "RPBE": 2.65}, "deepest_minimum_over_the_solid_metal_eV": {"r²SCAN+rVV10": 1.47}, "top_over_the_solid_metal_eV": {"r²SCAN+rVV10": 3.32}, "deepest_minimum_over_an_adatom_on_the_perfect_sheet_eV": {"r²SCAN+rVV10": -0.07, "HSE06+rVV10": -0.05, "rev-vdW-DF2": 0.0, "RPBE": 0.06}, "top_over_an_adatom_on_the_perfect_sheet_eV": {"r²SCAN+rVV10": 1.77, "HSE06+rVV10": 2.01, "rev-vdW-DF2": 2.29, "RPBE": 2.55}}, "agreement": {"barrier_from_above": "The 4 functionals span 0.64 eV (35% of r²SCAN+rVV10's value), and agree on the sign.", "binding_energy": "The 4 functionals span 0.37 eV (176% of r²SCAN+rVV10's value), and differ in sign.", "top_over_the_free_atom": "The 4 functionals span 1.02 eV (63% of r²SCAN+rVV10's value), and agree on the sign."}, "rates": {"about": "log₁₀ of the passages a second of an atom at the upper landing, by Arrhenius's law with an assumed, and not calculated, attempt frequency of 10¹³ per second. It leaves out getting away on the far side, and the atom's leaving by easier ways.", "at_100_C": {"r²SCAN+rVV10": -12.0, "HSE06+rVV10": -14.8, "rev-vdW-DF2": -17.9, "RPBE": -20.6, "spread_in_decades": 8.6}, "at_400_C": {"r²SCAN+rVV10": -0.9, "HSE06+rVV10": -2.4, "rev-vdW-DF2": -4.1, "RPBE": -5.6, "spread_in_decades": 4.8}}, "landing_from_above": {"height_A": 2.45, "nearest_neighbours_A": {"B": [3.38, 3.39, 3.39, 3.4, 3.4, 3.4]}, "guest_hirshfeld_moment_muB": 0.0, "guest_bader_charge_e": 0.03, "largest_move_of_a_sheet_atom_A": 0.02, "cell_moment_muB": {"r²SCAN+rVV10": 0.0, "HSE06+rVV10": 0.0, "rev-vdW-DF2": 0.0, "RPBE": 0.0}, "highest_filled_and_lowest_empty_level_from_the_upper_vacuum_eV": {"r²SCAN+rVV10": [-5.47, -2.41], "HSE06+rVV10": [-5.64, -2.17]}}, "top_of_the_path": {"height_A": 0.0, "nearest_neighbours_A": {"B": [2.38, 2.38, 2.38, 2.38, 2.38, 2.38]}, "guest_hirshfeld_moment_muB": 0.0, "guest_bader_charge_e": 0.38, "largest_move_of_a_sheet_atom_A": 0.12, "cell_moment_muB": {"r²SCAN+rVV10": 0.0, "HSE06+rVV10": 0.0, "rev-vdW-DF2": 0.0, "RPBE": 0.0}, "highest_filled_and_lowest_empty_level_from_the_upper_vacuum_eV": {"r²SCAN+rVV10": [-2.99, -2.59], "HSE06+rVV10": [-3.11, -2.42]}, "energy_of_bending_the_sheet_alone_eV": 0.58}, "path": {"about": "From above to below, in r²SCAN+rVV10. Energies count from the landing from above, and the images' include the smearing's entropy.", "steps": [{"minimum_eV": 0.0, "height_A": 2.45, "nearest_neighbours_A": {"B": [3.38, 3.39, 3.39, 3.4, 3.4, 3.4]}}, {"hop": "climbed", "top_eV": 1.85, "images_height_A": [2.45, 1.67, 0.94, 0.0, -0.63, -1.25, -1.97, -2.45], "images_eV": [0.0, 0.15, 0.77, 1.87, 1.22, 0.43, 0.05, 0.0], "images_cell_moment_muB": [0, 0, 0, 0, 0, 0, 0, 0]}, {"minimum_eV": 0.0, "height_A": -2.45, "nearest_neighbours_A": {"B": [3.38, 3.39, 3.39, 3.4, 3.4, 3.4]}}], "crosses_this_far_from_the_axis_A": 0.0}, "structures": {"about": "Cartesian positions in Å, from r²SCAN+rVV10, of the guest and of 24 of the sheet's atoms about its way.", "cell": [[14.996, 0.0, 0.0], [-7.498, 12.987, 0.0], [0.0, 0.0, 14.0]], "empty": ["B -1.00 2.13 0.00", "N -1.22 3.57 0.00", "B 2.49 -4.29 0.00", "B 1.34 -1.93 0.00", "N 2.48 -2.84 0.00", "B 2.34 -0.19 0.00", "N 3.70 -0.73 0.00", "B 1.00 2.13 0.00", "N 2.26 1.31 0.00", "B 0.00 4.34 0.00", "N 1.22 3.57 0.00", "B 3.76 -2.17 0.00", "B 4.96 -0.01 0.00", "B 3.61 2.09 0.00", "B 2.47 4.30 0.00", "N -3.70 -0.73 0.00", "B -3.76 -2.17 0.00", "N -2.48 -2.84 0.00", "B -2.34 -0.19 0.00", "B -3.61 2.09 0.00", "N -2.26 1.31 0.00", "B 0.00 -4.17 0.00", "B -1.34 -1.93 0.00", "N 0.00 -2.61 0.00"], "landing_from_above": ["Zn 0.01 0.00 2.45", "B -1.01 2.13 0.00", "N -1.22 3.57 0.00", "B 2.49 -4.29 0.00", "B 1.34 -1.93 0.00", "N 2.48 -2.84 0.00", "B 2.34 -0.19 0.00", "N 3.70 -0.73 0.00", "B 1.01 2.13 0.00", "N 2.27 1.31 -0.01", "B 0.00 4.34 0.00", "N 1.22 3.57 0.00", "B 3.76 -2.17 0.00", "B 4.96 -0.01 0.00", "B 3.61 2.09 0.00", "B 2.47 4.30 0.00", "N -3.70 -0.73 0.00", "B -3.76 -2.17 0.00", "N -2.48 -2.84 0.00", "B -2.34 -0.19 0.00", "B -3.61 2.09 0.00", "N -2.27 1.31 0.00", "B 0.00 -4.17 0.00", "B -1.34 -1.93 0.00", "N 0.00 -2.62 0.00"], "top_of_the_path": ["Zn 0.00 0.00 0.00", "B -1.09 2.12 0.00", "N -1.21 3.56 0.00", "B 2.48 -4.29 0.01", "B 1.29 -2.01 0.01", "N 2.48 -2.83 0.01", "B 2.38 -0.11 0.00", "N 3.69 -0.73 0.00", "B 1.10 2.12 0.00", "N 2.37 1.37 0.00", "B 0.00 4.33 0.00", "N 1.21 3.56 0.00", "B 3.75 -2.16 0.00", "B 4.96 0.00 0.00", "B 3.66 2.11 0.00", "B 2.48 4.30 0.00", "N -3.69 -0.73 0.00", "B -3.75 -2.16 0.00", "N -2.48 -2.83 0.00", "B -2.38 -0.11 0.00", "B -3.66 2.11 0.00", "N -2.37 1.37 0.00", "B 0.00 -4.23 0.01", "B -1.29 -2.01 0.00", "N 0.00 -2.74 0.01"]}, "run_times": ["relaxation with r²SCAN+rVV10 in our DFT code (2 atoms): 4 s on 8 vCPUs (AMD EPYC).", "starting structures, relaxed by the learned potential PET-MAD-S 1.6 (68 atoms): 52 s on 4 vCPUs (AMD EPYC).", "r²SCAN+rVV10 relaxations in our DFT code, with searches for lower electronic states, 23 runs (68 to 69 atoms): 28 to 120 s each on 16 vCPUs (AMD EPYC, Intel Xeon).", "a search for resting places and paths, by the learned potential PET-MAD-S 1.6 (69 atoms): 88 s on 8 vCPUs (Intel Xeon).", "r²SCAN+rVV10 climbing elastic band in our DFT code, with a search for lower electronic states at its top (69 atoms): 538 s on 16 vCPUs (Intel Xeon).", "single points in our DFT code, with searches for lower electronic states, by r²SCAN+rVV10, rev-vdW-DF2, RPBE, 4 runs (1 to 69 atoms): 21 to 256 s each on 16 vCPUs (AMD EPYC).", "HSE06+rVV10 single point in our DFT code, started from r²SCAN+rVV10's, with searches for lower electronic states, 4 runs (1 to 69 atoms): 16 to 38 s each on one H200.", "single points in our DFT code, with searches for lower electronic states, by r²SCAN+rVV10 (68 atoms): 15 s on 16 vCPUs (AMD EPYC).", "r²SCAN+rVV10 relaxation of the solid metal in our DFT code (2 atoms): 8 s on 8 vCPUs (AMD EPYC)."]}